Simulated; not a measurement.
{"formula": "BaEr2CoO5", "space_group": "Pnma", "property": "magnetic ground state among collinear orders", "method": {"name": "r²SCAN+U (U = 2.3 eV on Co)", "program": "our DFT code", "known_error": "On oxides and halides with a U in our tests, it told rightly whether a magnet has a net moment or is an antiferromagnet in 158 of 184, missed measured ordered moments by 0.3 μB on average, and gave an order to 10 of 11 that really have none. Its competing phases and elements may have used any of our builds. Put on one zero, their energies agreed within 0.13 meV per atom in nine of ten, but about one magnetic run in fifty ended in another state."}, "notes": ["The moments are spins alone, and a site's is that within a sphere whose radius is about 0.4 of its atom's shortest bond.", "A label such as O1 counts that element's sites, in the structure's order.", "Er is calculated as trivalent, with its 4f electrons held in the core, so their moment and levels are left out. Its PAW file is pslibrary's, regenerated with an added f projector that was set by agreement with VASP.", "In our tests on oxides, the gap in r²SCAN with a U missed measured ones by 0.5 eV on average, and was about as often too wide as too narrow."], "caution": "Some of these results are doubtful; see the notes after them.", "structure": {"cell": {"a": 12.181, "b": 5.672, "c": 7.003}, "sites": [["Ba", "4c", 0.0994, 0.25, 0.0791], ["Er", "4c", 0.2083, 0.25, 0.6213], ["Er", "4c", 0.4257, 0.25, 0.9018], ["Co", "4c", 0.3468, 0.25, 0.307], ["O", "4c", 0.3973, 0.25, 0.5783], ["O", "8d", 0.0654, 0.5022, 0.6659], ["O", "8d", 0.2246, 0.4997, 0.3628]], "relaxed_in": "r²SCAN+U (U = 2.3 eV on Co)", "starting_structure": "a measured one from the Crystallography Open Database"}, "values": {"magnetic_order_without_4f_moments": "antiferromagnetic", "kind_of_order_is_decided_in_this_method": true, "net_moment_without_4f_moments_μB_per_formula_unit": 0.0, "site_moments_without_4f_moments_μB": {"Co": [2.49, -2.49], "O1": [0.06, -0.06], "O2": [0.05, -0.05], "O3": [0.05, -0.05]}, "list_of_orders": [{"order": "the ground state's order (spins opposed in half of the Co–Co pairs at 5.09 Å, half at 5.41 Å, none at 6.14 Å and all at 7.00 Å)", "energy_meV_per_magnetic_atom": -1.6}, {"order": "spins opposed in half of the Co–Co pairs at 5.09 Å, half at 5.41 Å, none at 6.14 Å and none at 7.00 Å", "energy_meV_per_magnetic_atom": -1.5}, {"order": "spins opposed in none of the Co–Co pairs at 5.09 Å, all at 5.41 Å, all at 6.14 Å and none at 7.00 Å", "energy_meV_per_magnetic_atom": -1.2}, {"order": "spins opposed in half of the Co–Co pairs at 5.09 Å, half at 5.41 Å, half at 6.14 Å and all at 7.00 Å", "energy_meV_per_magnetic_atom": -1.0}, {"order": "spins opposed in all of the Co–Co pairs at 5.09 Å, none at 5.41 Å, all at 6.14 Å and none at 7.00 Å", "energy_meV_per_magnetic_atom": -0.6}, {"order": "parallel spins", "energy_meV_per_magnetic_atom": 0}]}, "ground_state": {"method": "r²SCAN+U", "program": "our DFT code", "energy_above_hull_meV_per_atom": 0}, "notes_on_the_results": {"notes": ["By their coarse meshes of k-points, the list's energies can be several meV off.", "Spins are opposed in half of the Co–Co pairs at 5.09 Å and in half at 5.41 Å. The spins form alternating (011) layers, 4.4 Å apart.", "This is the lowest state found from 14 collinear starts. The list's distances and energies, per Co, are from rougher runs with fewer k-points, on the structure relaxed from parallel spins. With the full k-points, and relaxed only where that promised a gain, this state lies 1.6 meV per Co below parallel spins. Relaxing this order promised next to no gain, so its structure is the one to which the parallel start relaxed. The list leaves out further states, from −0.9 up.", "The electrons with a U may settle in several states, and this is the lowest that a search found in this cell."]}}